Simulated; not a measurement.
{"formula": "Rb3UI2Cl6", "space_group": "C2/m", "property": "relaxed structure and formation energy", "method": {"name": "r²SCAN+U (U = 1 eV on uranium)", "program": "dft", "known_error": "On oxides and halides of Ce and uranium in our tests, it missed measured formation enthalpies by 0.04 eV per atom on average."}, "notes": ["A learned potential took the relaxation's first steps, and DFT finished it. No distortion of lower symmetry was looked for, except any that an order of spins or orbitals brings, so the crystal may be unstable against one.", "The values with spin–orbit coupling rest on a further run, with no atom moved and the spins started along c. All the others leave it out.", "The hull is built from a list of measured and predicted phases of these elements, in the same method. Most of those were relaxed by a learned potential and then loosely by DFT, which in a few left the potential's cell as it was.", "The energies of the metals with a U, and of O₂, F₂ and Cl₂, each have a shift that is fitted to measured formation enthalpies.", "A label such as Rb1 counts that element's sites, in the structure's order.", "The formation energy is relative to bcc Rb, uranium's fitted energy, solid I₂ and Cl₂'s fitted energy.", "Our list of phases has no other structure of this formula, so none was compared.", "The moments on uranium are the spins alone, without the orbital moment, which opposes the spin and is usually as large or larger. The real moments on uranium, and their order, may be quite different, or they may vanish.", "Uranium has no stable isotope, so this crystal is radioactive.", "Its two gaps alone don't show whether spin–orbit coupling has inverted the bands.", "The formation energy isn't corrected for spin–orbit coupling.", "In our tests on UO₂, CeO₂ and CeF₃, the gap in r²SCAN+U was about 1 to 3 eV too narrow (against the measured gaps in Chen and Kaltsoyannis, J. Phys. Chem. C 126, 11426, 2022; Lukens et al., Chemical Science, 2023; and Itoh et al., Journal of Luminescence, 2009).", "With spin–orbit coupling a gap in r²SCAN+U is usually too narrow, unless the bands are inverted, so it needn't be nearer the real one than the gap without.", "r²SCAN+U can choose the wrong magnetic order, or give one to a crystal that really has none."], "caution": "Some of these results are doubtful; see the notes after them.", "values": {"formation_energy_eV_per_atom": -1.883, "energy_above_hull_meV_per_atom": 86, "band_gap_eV": 0.89, "gap_is_direct": true, "least_direct_gap_eV": 0.89, "density_g_per_cm3": 3.33, "volume_Å3_per_atom": 39.98, "magnetic_order": "ferromagnetic", "kind_of_order_is_decided_in_this_method": false, "net_moment_μB_per_formula_unit": 1.0, "band_gap_with_spin_orbit_eV": 0.55, "dimensions_of_bonding": 3, "is_polar": false, "nearest_neighbours_Å": {"U–Cl": 2.52, "Rb–Cl": 3.38, "Rb–I": 3.55}, "neighbours": {"Rb1": "4 Cl at 3.38 Å and 2 I at 3.55 Å", "Rb2": "4 Cl (2 at 3.63 and 2 at 3.64 Å) and 4 I (2 at 3.66 and 2 at 3.99 Å) [RbCl₄I₄ hexagonal bipyramid]", "U": "6 Cl (2 at 2.52 and 4 at 2.55 Å) [UCl₆ octahedron, angles 87 to 93°]", "I": "5 Rb (1 at 3.55, 2 at 3.66 and 2 at 3.99 Å)", "Cl1": "1 U at 2.52 Å and 2 Rb at 3.64 Å", "Cl2": "1 U at 2.55 Å and 2 Rb at 3.38 and 3.63 Å"}, "lowest_mixture_of_other_formulas": [{"formula": "Rb2UCl6", "space_group": "P-3m1", "share_of_atoms": 0.75, "formation_energy_eV_per_atom": -2.231, "structure_is_by_analogy": true}, {"formula": "RbI3", "space_group": "Pnma", "share_of_atoms": 0.167, "formation_energy_eV_per_atom": -0.909, "structure_is_from": "the Materials Project"}, {"formula": "RbI", "space_group": "Fm-3m", "share_of_atoms": 0.083, "formation_energy_eV_per_atom": -1.728, "structure_is_from": "the Materials Project"}], "energy_above_that_mixture_meV_per_atom": 86}, "structure": {"cell": {"a": 17.856, "b": 9.263, "c": 5.801, "beta": 90.07}, "sites": [["Rb", "2a", 0, 0, 0], ["Rb", "4f", 0.25, 0.25, 0.5], ["U", "2d", 0, 0.5, 0.5], ["I", "4i", 0.1983, 0, 0.9627], ["Cl", "4i", 0.3845, 0, 0.2495], ["Cl", "8j", 0.0633, 0.302, 0.2644]], "relaxed_in": "r²SCAN+U (U = 1 eV on uranium)", "before_relaxation": {"source": "a calculated one from the Alexandria database", "space_group": "C2/m", "cell": {"a": 18.191, "b": 9.407, "c": 5.886, "beta": 90.97}, "sites": [["Rb", "2a", 0, 0, 0], ["Rb", "4f", 0.25, 0.25, 0.5], ["U", "2d", 0, 0.5, 0.5], ["I", "4i", 0.1962, 0, 0.9554], ["Cl", "4i", 0.3867, 0, 0.2478], ["Cl", "8j", 0.0617, 0.3048, 0.2704]]}}, "notes_on_the_results": {"notes": ["The lowest orders that were compared lie within 1 meV per magnetic atom of each other, so in this method the crystal would order only below about 10 K, if at all, unless other pairs of spins couple more strongly.", "The magnetic order is undecided, since the lowest states are too close to rank with confidence.", "Occupations of the f shells' natural orbitals, out of 1 for each spin, with U = 1 eV on uranium: U, majority 1.00, 0.31, 0.26, 0.24, 0.07 × 3 and minority 0.18, 0.16, 0.15, 0.07 × 2, 0.06, 0.00. These 5f orbitals are found without spin–orbit coupling, which would mix them, so the real states are combinations of them.", "The electrons with a U may settle in several states, and this is the lowest that a search found in this cell.", "The band gap is direct, at the zone-boundary point k = (1, 0, 0). Both edges of the gap belong to the majority spin. The valence bands are as high at Γ, to within 0.01 eV. Here k is in the reciprocal axes of the conventional cell."]}, "run_times": {"relaxation_and_ground_state": ["The learned potential PET-OMat, first guess at the structure, which DFT may not use (12 atoms): 9 s on 4 vCPUs (Intel Xeon).", "r²SCAN+U single point, 9 runs (12 atoms): from 29 s (32 k-points, spin-polarised, light settings) to 72 s (36 k-points, spin-polarised, light settings) on 4 vCPUs (Intel Xeon), summing to 7.5 min.", "r²SCAN+U single point, 7 runs (spin-polarised): from 23 s (24 atoms, 16 k-points, light settings) to 51 s (24 atoms, 18 k-points, light settings) on 16 vCPUs (Intel Xeon), summing to 4.4 min.", "r²SCAN+U search for the lowest filling of the orbitals, 2 runs (12 atoms, 9 k-points, spin-polarised, light settings): 25 s to 2.0 min each on 4 vCPUs (Intel Xeon).", "r²SCAN+U relaxation, 4 runs (spin-polarised): from 64 s (12 atoms, 48 k-points, 2 steps) to 2.8 min (24 atoms, 48 k-points, 2 steps) on 16 vCPUs (Intel Xeon), summing to 7.5 min.", "r²SCAN+U single point with band energies, 3 runs (12 atoms, spin-polarised): from 37 s (24 k-points, bands at 15 k-points) to 2.0 min (96 k-points, bands at 105 k-points) on 16 vCPUs (Intel Xeon), summing to 3.6 min.", "r²SCAN+U+SOC single point with band energies, 2 runs (12 atoms, 24 k-points): 1.7 min (bands at 15 k-points) and 15 min (with a search for the band edges over many further k-points) on 16 vCPUs (Intel Xeon).", "Together these used 9.3 vCPU-hours."]}}